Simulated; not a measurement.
{"formula": "Tl2UNpS6", "space_group": "P2_1/c", "property": "Bader charges", "method": {"name": "r²SCAN+rVV10, with Bader's analysis of the density", "program": "our DFT code", "known_error": "In our tests on over 100 crystals, our DFT code's and VASP's mean charges of an element differed by 0.01 e in the median, and by about 0.3 e at most, in perchlorates, where our DFT code's match a calculation with all the electrons."}, "notes": ["A Bader charge is not an oxidation state: in a salt it's usually smaller, and in an alloy it also counts how the atoms share the space.", "Our own script averages the atoms' charges, and gives any maximum of the density on a bond between two like atoms of a non-metal or metalloid to those atoms.", "The values leave out spin–orbit coupling.", "The remaining notes are on the crystal's structure and ground state.", "A partly filled 5f shell has several states in r²SCAN, and a calculation can end in one that is up to 0.1 eV per atom above the lowest, with another gap and another ranking of the magnetic orders.", "The ground state's moments on neptunium are the spins alone, without the orbital moments that spin–orbit coupling brings. The real moments on neptunium, and their order, may be quite different, or they may vanish.", "r²SCAN puts the filled 5f levels of neptunium too high and the empty ones too low, so the real gap may be much wider than r²SCAN's.", "The ground state's two gaps alone don't show whether spin–orbit coupling has inverted the bands.", "With spin–orbit coupling a gap in r²SCAN+rVV10 is usually too narrow, unless the bands are inverted, so it needn't be nearer the real one than the gap without.", "r²SCAN+rVV10 can choose the wrong magnetic order, or give one to a crystal that really has none."], "structure": {"cell": {"a": 7.196, "b": 7.188, "c": 12.504, "beta": 125.19}, "sites": [["Tl", "4e", 0.2461, 0.0378, 0.7506], ["U", "2a", 0, 0, 0], ["Np", "2d", 0.5, 0, 0.5], ["S", "4e", 0.1664, 0.2128, 0.4656], ["S", "4e", 0.2514, 0.7018, 0.4653], ["S", "4e", 0.3135, 0.005, 0.2443]], "relaxed_in": "r²SCAN+rVV10", "starting_structure": "a calculated one from the Alexandria database"}, "values": {"mean_charges_e": {"Tl": 0.67, "U": 2.19, "Np": 2.04, "S": -0.93}, "mean_basin_volumes_Å3": {"Tl": 29.3, "U": 17.4, "Np": 19.0, "S": 28.2}}, "ground_state": {"method": "r²SCAN+rVV10", "program": "our DFT code", "energy_above_hull_meV_per_atom": 89, "magnetic_order": "ferromagnetic"}, "run_times": {"this_property": ["Our DFT code, r²SCAN+rVV10 single point with Bader charges (20 atoms, 72 k-points, spin-polarised): 2.8 min on 16 vCPUs (Intel Xeon)."]}}